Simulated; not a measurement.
{"series": "Loss of Me from MMe3Br as a radical, in the gas", "what_changes": "the central atom, M", "about": "These values are gathered from the members' own records, and the series may have further members that aren't given here. A pair of members is compared in the methods that have both. The methods disagree on it if two put it in opposite orders, each by more than any stated margin, and it's otherwise too close to tell if one is within that margin. Signs are counted likewise. A percentage is null where the mean size is within the margin. Agreement between methods doesn't show that they're right.", "quantities": [{"quantity": "the reaction's enthalpy at 298 K, in kJ/mol", "methods_and_checks": ["Single points, in Gaussian bases, on PBE0-D3(BJ) structures, with shared vibrational and spin–orbit terms. CCSD(T) is in a triple-zeta basis, with MP2's correction to quadruple zeta. A member may never have been made. The check that follows covers only the members that are marked as within it. On 36 measured main-group bond enthalpies (nearly all to H, halogens or alkyls, and none of them to Ga or In), ωB97M-V is off by a mean of 10 kJ/mol (3.1%), and passes the marks that were set beforehand."], "members": [{"member": "SiMe3Br", "note": "It's within the check.", "ωB97M-V": 394.1, "PBE0-D3(BJ)": 371.6, "r²SCAN-D4": 354.9, "ωB97M(2)": 392.8, "CCSD(T)": 384.3}, {"member": "GeMe3Br", "note": "It's within the check.", "ωB97M-V": 331.9, "PBE0-D3(BJ)": 323.3, "r²SCAN-D4": 305.4, "ωB97M(2)": 340.3, "CCSD(T)": 336.5}, {"member": "SnMe3Br", "note": "It's within the check.", "ωB97M-V": 288.9, "PBE0-D3(BJ)": 278.8, "r²SCAN-D4": 259.3, "ωB97M(2)": 294.5, "CCSD(T)": 290.2}], "agreement": {"margin": 4.0, "all methods": {"on_each_member's_sign": {"agree": 3, "disagree": 0}, "on_each_pair's_order": {"agree": 3, "disagree": 0}}, "PBE0-D3(BJ) against ωB97M-V": {"on_each_member's_sign": {"agree": 3, "disagree": 0}, "on_each_pair's_order": {"agree": 3, "disagree": 0}, "mean_difference": -13.7, "mean_absolute_difference_as_percent_of_the_mean_size": 4.1, "mean_absolute_difference_in_changes_between_members_as_percent_of_their_mean_size": 13.2}, "r²SCAN-D4 against ωB97M-V": {"on_each_member's_sign": {"agree": 3, "disagree": 0}, "on_each_pair's_order": {"agree": 3, "disagree": 0}, "mean_difference": -31.8, "mean_absolute_difference_as_percent_of_the_mean_size": 9.4, "mean_absolute_difference_in_changes_between_members_as_percent_of_their_mean_size": 12.1}, "ωB97M(2) against ωB97M-V": {"on_each_member's_sign": {"agree": 3, "disagree": 0}, "on_each_pair's_order": {"agree": 3, "disagree": 0}, "mean_difference": 4.23, "mean_absolute_difference_as_percent_of_the_mean_size": 1.5, "mean_absolute_difference_in_changes_between_members_as_percent_of_their_mean_size": 9.2}, "CCSD(T) against ωB97M-V": {"on_each_member's_sign": {"agree": 3, "disagree": 0}, "on_each_pair's_order": {"agree": 3, "disagree": 0}, "mean_difference": -1.3, "mean_absolute_difference_as_percent_of_the_mean_size": 1.5, "mean_absolute_difference_in_changes_between_members_as_percent_of_their_mean_size": 13.7}}}, {"quantity": "the length of the bond that breaks, in Å", "methods_and_checks": ["Relaxed in PBE0-D3(BJ), in the DFT code. On 33 measured gas-phase bond lengths, PBE0-D3(BJ) is off by a mean of 0.009 Å (0.5%), and passes the marks that were set beforehand."], "members": [{"member": "SiMe3Br", "PBE0-D3(BJ)": 1.862}, {"member": "GeMe3Br", "PBE0-D3(BJ)": 1.94}, {"member": "SnMe3Br", "PBE0-D3(BJ)": 2.136}]}]}